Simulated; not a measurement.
{"series": "Permittivity and gap: perovskite ATiO₃ with 1 Sc for Ti and 1 Nb for Ti in 8 formula units, in the lowest arrangement found, stress-free", "what_changes": "A", "about": "These values are gathered from the members' own records, and the series may have further members that aren't given here. A pair of members is compared in the methods that have both. The methods disagree on it if two put it in opposite orders, each by more than any stated margin, and it's otherwise too close to tell if one is within that margin. Signs are counted likewise. A percentage is null where the mean size is within the margin. Agreement between methods doesn't show that they're right.", "quantities": [{"quantity": "1000 over the mean static permittivity", "methods_and_checks": [{"for": ["Ba"], "about": "DFT in VASP at 0 K, in small ordered cells, from structures that the learned potential PET-MAD proposed. Each functional has its own relaxations. A ferroelectric cell's permittivity is that of one frozen domain. So a dopant or strain that makes it more polar can lower it here, and yet raise it at room temperature, by bringing the Curie point nearer. No such permittivity has a check against measurements. Of the checks against measurements that bear on such cells, r²SCAN+rVV10 passed 2 and missed 3, as the members' records say. It missed the check of changes with doping and alloying. A doped cell is one arrangement in one shape of cell, either of which can decide the sign of a change."}, {"for": ["Ca"], "about": "DFT in VASP at 0 K, in small ordered cells, from structures that the learned potential PET-MAD proposed. Each functional has its own relaxations. A ferroelectric cell's permittivity is that of one frozen domain. So a dopant or strain that makes it more polar can lower it here, and yet raise it at room temperature, by bringing the Curie point nearer. No such permittivity has a check against measurements. Of the checks against measurements that bear on such cells, r²SCAN+rVV10 passed 2 and missed 3, as the members' records say. It missed the check of changes with doping and alloying. A doped cell is one arrangement in one shape of cell, either of which can decide the sign of a change. Undoped CaTiO₃'s permittivity in r²SCAN+rVV10 is about 290 to 590 along its axes, against a measured 170 at room temperature (quoted by Železný and others)."}, {"for": ["Sr"], "about": "DFT in VASP at 0 K, in small ordered cells, from structures that the learned potential PET-MAD proposed. Each functional has its own relaxations. A ferroelectric cell's permittivity is that of one frozen domain. So a dopant or strain that makes it more polar can lower it here, and yet raise it at room temperature, by bringing the Curie point nearer. No such permittivity has a check against measurements. Of the checks against measurements that bear on such cells, r²SCAN+rVV10 passed 2 and missed 3, as the members' records say. It missed the check of changes with doping and alloying. A doped cell is one arrangement in one shape of cell, either of which can decide the sign of a change. Undoped SrTiO₃ is slightly ferroelectric here in r²SCAN+rVV10 and PBEsol, but not in the LDA, so a change that undoes this can raise its permittivity. The real crystal isn't polar even when cold, because of its ions' quantum motion, which is left out here."}], "members": [{"member": "Ba", "note": "As the cell repeats, its added Nb and Sc atoms form endless rows of sites under 4 Å apart. By formal charges, its ions' shifts give a polarisation in µC/cm² of 19.3 in r²SCAN+rVV10, 19.2 in PBEsol and 15.9 in the LDA. Its own record lists a doubt.", "r²SCAN+rVV10": 16.8, "PBEsol": 15.2, "LDA": 13.0}, {"member": "Ca", "note": "As the cell repeats, its added Nb and Sc atoms form endless rows of sites under 4 Å apart. By formal charges, its ions' shifts give a polarisation in µC/cm² of 6.3 in r²SCAN+rVV10, 7 in PBEsol and 3.9 in the LDA. Its own record lists a doubt.", "r²SCAN+rVV10": 3.9, "PBEsol": 4.7, "LDA": 5.3}, {"member": "Sr", "note": "As the cell repeats, its added Nb and Sc atoms form endless rows of sites under 4 Å apart. By formal charges, its ions' shifts give a polarisation in µC/cm² of 11.4 in r²SCAN+rVV10, 13.6 in PBEsol and 7.6 in the LDA. Its own record lists a doubt.", "r²SCAN+rVV10": 5.4, "PBEsol": 6.2}]}, {"quantity": "the permittivity between fields of ±1 MV/cm along the most polarisable axis", "methods_and_checks": ["DFT in VASP at 0 K, in small ordered cells, from structures that the learned potential PET-MAD proposed. Each functional has its own relaxations. Of the checks against measurements that bear on such cells, r²SCAN+rVV10 passed none and missed 1, as the members' records say. A doped cell is one arrangement in one shape of cell, either of which can decide the sign of a change."], "members": [{"member": "Ba", "note": "As the cell repeats, its added Nb and Sc atoms form endless rows of sites under 4 Å apart. The field switches it in every functional. Its own record lists a doubt.", "r²SCAN+rVV10": 141.0, "PBEsol": 146.0, "LDA": 189.0}, {"member": "Ca", "note": "As the cell repeats, its added Nb and Sc atoms form endless rows of sites under 4 Å apart. The field switches it in PBEsol. Its own record lists a doubt.", "r²SCAN+rVV10": 149.0, "PBEsol": 157.0, "LDA": 123.0}, {"member": "Sr", "note": "As the cell repeats, its added Nb and Sc atoms form endless rows of sites under 4 Å apart. The field switches it in r²SCAN+rVV10 and PBEsol. Its own record lists a doubt.", "r²SCAN+rVV10": 186.0, "PBEsol": 204.0, "LDA": 169.0}], "agreement": {"margin": 5.1, "all methods": {"on_each_member's_sign": {"agree": 3, "disagree": 0}, "on_each_pair's_order": {"agree": 1, "disagree": 2}}, "PBEsol against r²SCAN+rVV10": {"on_each_member's_sign": {"agree": 3, "disagree": 0}, "on_each_pair's_order": {"agree": 3, "disagree": 0}, "mean_difference": 10.3, "mean_absolute_difference_as_percent_of_the_mean_size": 6.5, "mean_absolute_difference_in_changes_between_members_as_percent_of_their_mean_size": 28.9}, "LDA against r²SCAN+rVV10": {"on_each_member's_sign": {"agree": 3, "disagree": 0}, "on_each_pair's_order": {"agree": 1, "disagree": 2}, "mean_difference": 1.67, "mean_absolute_difference_as_percent_of_the_mean_size": 19.1, "mean_absolute_difference_in_changes_between_members_as_percent_of_their_mean_size": 164.4}}}, {"quantity": "the gap, in eV", "methods_and_checks": ["DFT in VASP at 0 K, in small ordered cells, from structures that the learned potential PET-MAD proposed. Each functional has its own relaxations, but for the hybrids and any G₀W₀, which are on the r²SCAN+rVV10 structures. Of the checks against measurements that bear on such cells, HSE06 passed 1 and missed none, as the members' records say. A doped cell is one arrangement in one shape of cell, either of which can decide the sign of a change."], "members": [{"member": "Ba", "note": "As the cell repeats, its added Nb and Sc atoms form endless rows of sites under 4 Å apart. Its own record lists a doubt.", "r²SCAN+rVV10": 2.38, "PBEsol": 1.99, "LDA": 1.85, "HSE06": 3.46, "dielectric-dependent hybrid": 3.54}, {"member": "Ca", "note": "As the cell repeats, its added Nb and Sc atoms form endless rows of sites under 4 Å apart. Its own record lists a doubt.", "r²SCAN+rVV10": 2.69, "PBEsol": 2.31, "LDA": 2.23, "HSE06": 3.81, "dielectric-dependent hybrid": 3.83}, {"member": "Sr", "note": "As the cell repeats, its added Nb and Sc atoms form endless rows of sites under 4 Å apart. Its own record lists a doubt.", "r²SCAN+rVV10": 2.24, "PBEsol": 1.91, "LDA": 1.79, "HSE06": 3.32, "dielectric-dependent hybrid": 3.37}], "agreement": {"margin": 0.02, "all methods": {"on_each_member's_sign": {"agree": 3, "disagree": 0}, "on_each_pair's_order": {"agree": 3, "disagree": 0}}, "PBEsol against r²SCAN+rVV10": {"on_each_member's_sign": {"agree": 3, "disagree": 0}, "on_each_pair's_order": {"agree": 3, "disagree": 0}, "mean_difference": -0.367, "mean_absolute_difference_as_percent_of_the_mean_size": 15.0, "mean_absolute_difference_in_changes_between_members_as_percent_of_their_mean_size": 13.3}, "LDA against r²SCAN+rVV10": {"on_each_member's_sign": {"agree": 3, "disagree": 0}, "on_each_pair's_order": {"agree": 3, "disagree": 0}, "mean_difference": -0.48, "mean_absolute_difference_as_percent_of_the_mean_size": 19.7, "mean_absolute_difference_in_changes_between_members_as_percent_of_their_mean_size": 17.8}, "HSE06 against r²SCAN+rVV10": {"on_each_member's_sign": {"agree": 3, "disagree": 0}, "on_each_pair's_order": {"agree": 3, "disagree": 0}, "mean_difference": 1.09, "mean_absolute_difference_as_percent_of_the_mean_size": 44.9, "mean_absolute_difference_in_changes_between_members_as_percent_of_their_mean_size": 8.9}, "dielectric-dependent hybrid against r²SCAN+rVV10": {"on_each_member's_sign": {"agree": 3, "disagree": 0}, "on_each_pair's_order": {"agree": 3, "disagree": 0}, "mean_difference": 1.14, "mean_absolute_difference_as_percent_of_the_mean_size": 46.9, "mean_absolute_difference_in_changes_between_members_as_percent_of_their_mean_size": 6.7}}}]}